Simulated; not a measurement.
{"material": "amorphous AlSmO₃ on InAs", "family": "amorphous insulators on silicon, germanium and other cubic channels", "design": {"channel": "InAs", "host": "Sm", "guest": "Al", "share": 0.5, "nitrogen": 0}, "what": "one cell of amorphous AlSmO₃", "formula": "Al21Sm21O63", "method": "Quenched from the melt with the learned potential PET-MAD, which also gave the vibrations, and relaxed with its cell in r²SCAN (our DFT code). The gap with vibrations is from one snapshot, so its difference from the gap at rest is noisy. A gap is at Γ. It passes over one filled level for every 20 anions, and up to as many empty ones that are spread over fewer than ten atoms. The optical permittivity is from r²SCAN in VASP.", "check_against_measurements": {"summary": "This method failed its check, against internal photoemission from one group on 12 channels and photoemission from seven groups on silicon. Between channels, a change in the insulator's conduction edge over the channel's valence edge was 0.68 eV off (root mean square), where 0.5 was allowed and predicting no change gives 0.70. A change of insulator was 0.69 eV off for electrons, against 0.64, and 0.87 for holes, against 0.92. Without silica, both were about twice as far off as predicting no change. Against internal photoemission, the conduction edges of insulators other than silica lay 0.5 eV too low on silicon, on average, and 0.5 eV too high on germanium. Barriers for holes were 0.7 eV too high on average, and Al₂O₃'s and HfO₂'s on silicon 0.9 to 2.3 eV too high. Nine of the alloy channels weren't compared, SiGe among them. The channel's gap, which the barrier for electrons subtracts, is unchecked, as are the density, the permittivity and the bonds.", "properties": {}}, "known_limit": "Where our DFT code holds a lanthanide's 4f shell in the core, it uses pslibrary's PAW files with an added f projector. That projector was set by agreement with VASP, so a repeat in VASP isn't wholly independent.", "caveats": ["The learned potential treated Sm as Y. DFT has Sm with its 4f shell in the core, so the edges leave out any 4f levels.", "By our own rule, a cell is partly crystallised if its cations' strongest Bragg peak is over half a perfect crystal's. Glassy ones have 0.15 to 0.4 of it, and some lie between.", "The hybrid's gaps of these glasses can miss those of real films by about 2 eV either way. Silica's is 9.9 eV against a measured 8.9 (Afanas'ev and Stesmans, 2000)."], "quench_ps": 13.8, "partly_crystallised": false, "density_g_cm3": 5.244, "optical_permittivity_zz": 3.277, "gap_ev": {"r2scan": 4.315, "hse06": 5.328, "dielectric_dependent_pbe0": 6.576, "dielectric_dependent_pbe0_with_vibrations": 6.402}, "cations": {"Al": {"anions_around": 4.238, "median_bond_angstrom": 1.774}, "Sm": {"anions_around": 6.286, "median_bond_angstrom": 2.363}}, "largest_force_left_ev_angstrom": 0.049, "structure_from_learned_potential": {"lattice_angstrom": [[11.257, 0.0, 0.0], [0.0, 11.257, 0.0], [0.0, 0.0, 11.257]], "sites_fractional": [["Al", 0.9649, 0.0074, 0.5761], ["O", 0.6649, 0.3556, 0.5308], ["O", 0.6217, 0.9622, 0.0018], ["Al", 0.35, 0.8849, 0.4937], ["Sm", 0.6833, 0.9115, 0.2336], ["O", 0.1511, 0.9621, 0.209], ["O", 0.0305, 0.714, 0.0688], ["Sm", 0.0168, 0.8954, 0.3292], ["O", 0.3195, 0.4044, 0.1976], ["O", 0.2974, 0.5992, 0.7013], ["O", 0.4954, 0.2288, 0.222], ["O", 0.0901, 0.5322, 0.2736], ["O", 0.7249, 0.3165, 0.0087], ["O", 0.0175, 0.0207, 0.7206], ["Sm", 0.6551, 0.9967, 0.5453], ["Al", 0.5236, 0.0796, 0.7666], ["Sm", 0.8002, 0.2671, 0.6534], ["O", 0.4618, 0.3834, 0.6791], ["Al", 0.7399, 0.4248, 0.4108], ["Sm", 0.8907, 0.8362, 0.033], ["O", 0.7338, 0.3071, 0.3108], ["Al", 0.5219, 0.2922, 0.5652], ["Al", 0.0303, 0.4242, 0.5301], ["Sm", 0.2074, 0.9869, 0.7795], ["O", 0.5379, 0.1822, 0.8854], ["O", 0.3257, 0.6325, 0.2342], ["O", 0.9468, 0.4338, 0.9234], ["Sm", 0.1161, 0.1136, 0.0759], ["O", 0.1426, 0.7996, 0.824], ["O", 0.1592, 0.4483, 0.8119], ["O", 0.7294, 0.1231, 0.163], ["O", 0.4108, 0.9772, 0.8067], ["Al", 0.441, 0.1332, 0.3503], ["Al", 0.7946, 0.4283, 0.9256], ["O", 0.8558, 0.4876, 0.1534], ["Sm", 0.6871, 0.5887, 0.153], ["O", 0.5463, 0.7652, 0.2916], ["O", 0.7554, 0.6774, 0.572], ["O", 0.6444, 0.9763, 0.7553], ["Sm", 0.4198, 0.0146, 0.0211], ["Al", 0.2778, 0.5473, 0.8596], ["O", 0.7309, 0.7653, 0.1166], ["Al", 0.3478, 0.5327, 0.1153], ["Al", 0.8399, 0.7686, 0.4838], ["Sm", 0.5572, 0.3845, 0.8702], ["Sm", 0.2221, 0.1787, 0.5033], ["O", 0.9288, 0.0323, 0.9812], ["Al", 0.9841, 0.5753, 0.3736], ["O", 0.5964, 0.088, 0.376], ["O", 0.4927, 0.8505, 0.5489], ["Sm", 0.8584, 0.2972, 0.1632], ["Sm", 0.2016, 0.7775, 0.0062], ["Al", 0.4008, 0.7689, 0.2423], ["Al", 0.4213, 0.5282, 0.6324], ["O", 0.0791, 0.575, 0.5073], ["O", 0.7334, 0.8657, 0.4245], ["O", 0.7981, 0.805, 0.8587], ["O", 0.2245, 0.5607, 0.0185], ["O", 0.5634, 0.7593, 0.8728], ["O", 0.8812, 0.9292, 0.2128], ["O", 0.5666, 0.1587, 0.6374], ["O", 0.8997, 0.4484, 0.4348], ["O", 0.2333, 0.97, 0.9761], ["O", 0.1051, 0.165, 0.8845], ["O", 0.4028, 0.8105, 0.0854], ["O", 0.309, 0.1951, 0.0357], ["O", 0.975, 0.3641, 0.6616], ["O", 0.3468, 0.032, 0.4416], ["Sm", 0.0426, 0.5129, 0.0888], ["O", 0.2754, 0.1623, 0.2824], ["O", 0.5408, 0.6239, 0.6728], ["Sm", 0.5813, 0.6758, 0.4663], ["Sm", 0.2563, 0.2787, 0.8442], ["O", 0.829, 0.0859, 0.5647], ["O", 0.4946, 0.5753, 0.0707], ["Sm", 0.7471, 0.6369, 0.7624], ["O", 0.8389, 0.181, 0.8177], ["O", 0.955, 0.6032, 0.7396], ["O", 0.2659, 0.1621, 0.6913], ["O", 0.3777, 0.4304, 0.9003], ["O", 0.6752, 0.5494, 0.35], ["O", 0.4179, 0.2545, 0.4565], ["O", 0.701, 0.5502, 0.9467], ["Al", 0.3471, 0.2559, 0.1746], ["Al", 0.0068, 0.4632, 0.7837], ["O", 0.0686, 0.046, 0.4641], ["O", 0.0408, 0.2831, 0.1283], ["Sm", 0.7241, 0.1248, 0.9669], ["O", 0.3014, 0.8379, 0.3496], ["Al", 0.4748, 0.707, 0.9885], ["O", 0.412, 0.5548, 0.4798], ["Al", 0.2828, 0.9928, 0.2867], ["Al", 0.6624, 0.8765, 0.8754], ["Sm", 0.4199, 0.7739, 0.7286], ["Al", 0.6407, 0.194, 0.2665], ["O", 0.9213, 0.7131, 0.3621], ["O", 0.1528, 0.3532, 0.4714], ["O", 0.9595, 0.8483, 0.5501], ["O", 0.2572, 0.8529, 0.6147], ["Al", 0.968, 0.1011, 0.8445], ["O", 0.4257, 0.0033, 0.2206], ["O", 0.736, 0.4122, 0.7756], ["Sm", 0.0975, 0.7156, 0.6594], ["Sm", 0.2598, 0.4952, 0.3693], ["O", 0.3507, 0.6885, 0.8959]]}, "structure_after_r2scan": {"lattice_angstrom": [[11.363, -0.093, -0.171], [-0.093, 11.473, 0.065], [-0.171, 0.065, 11.497]], "sites_fractional": [["Al", 0.9588, 0.0103, 0.5763], ["O", 0.6573, 0.3574, 0.5315], ["O", 0.6316, 0.9531, 0.0049], ["Al", 0.3528, 0.8846, 0.4856], ["Sm", 0.6787, 0.9121, 0.2281], ["O", 0.1578, 0.9606, 0.2102], ["O", 0.0321, 0.7091, 0.0689], ["Sm", 0.0196, 0.8979, 0.3328], ["O", 0.3165, 0.4044, 0.1945], ["O", 0.3033, 0.5955, 0.7033], ["O", 0.4962, 0.2387, 0.2281], ["O", 0.0725, 0.5272, 0.2799], ["O", 0.7301, 0.3095, 0.0071], ["O", 0.0136, 0.0214, 0.7189], ["Sm", 0.6536, 0.9969, 0.5461], ["Al", 0.5263, 0.0775, 0.7666], ["Sm", 0.8017, 0.2747, 0.6581], ["O", 0.4593, 0.3808, 0.6764], ["Al", 0.7367, 0.4204, 0.416], ["Sm", 0.8923, 0.8345, 0.0346], ["O", 0.7349, 0.3064, 0.3174], ["Al", 0.5178, 0.2912, 0.5679], ["Al", 0.0305, 0.4225, 0.5344], ["Sm", 0.209, 0.9904, 0.7769], ["O", 0.5407, 0.1715, 0.8879], ["O", 0.3181, 0.63, 0.2332], ["O", 0.9447, 0.4455, 0.9196], ["Sm", 0.1225, 0.1158, 0.075], ["O", 0.1489, 0.8007, 0.8176], ["O", 0.1568, 0.4569, 0.8151], ["O", 0.721, 0.1245, 0.1696], ["O", 0.4128, 0.9775, 0.8017], ["Al", 0.4387, 0.1417, 0.3513], ["Al", 0.7984, 0.4405, 0.9578], ["O", 0.8437, 0.4771, 0.1184], ["Sm", 0.6769, 0.5885, 0.158], ["O", 0.548, 0.7516, 0.2837], ["O", 0.7549, 0.6831, 0.5715], ["O", 0.6431, 0.9749, 0.7606], ["Sm", 0.4278, 0.0222, 0.0173], ["Al", 0.2812, 0.5496, 0.8593], ["O", 0.7351, 0.762, 0.1222], ["Al", 0.3449, 0.5341, 0.118], ["Al", 0.8367, 0.7725, 0.4835], ["Sm", 0.5652, 0.3813, 0.8704], ["Sm", 0.2181, 0.1737, 0.4996], ["O", 0.9377, 0.0322, 0.9782], ["Al", 0.9803, 0.5749, 0.3839], ["O", 0.591, 0.0984, 0.3824], ["O", 0.4925, 0.8477, 0.5427], ["Sm", 0.86, 0.2894, 0.1714], ["Sm", 0.2028, 0.7789, 0.0048], ["Al", 0.4019, 0.7602, 0.2382], ["Al", 0.422, 0.5254, 0.6362], ["O", 0.0819, 0.569, 0.5091], ["O", 0.7329, 0.8676, 0.4214], ["O", 0.7927, 0.8009, 0.8624], ["O", 0.2289, 0.5594, 0.0156], ["O", 0.5578, 0.7608, 0.8785], ["O", 0.8827, 0.9348, 0.2112], ["O", 0.5644, 0.1607, 0.6419], ["O", 0.8954, 0.4483, 0.444], ["O", 0.2384, 0.9739, 0.9746], ["O", 0.109, 0.1622, 0.8794], ["O", 0.4043, 0.809, 0.087], ["O", 0.3155, 0.2029, 0.0331], ["O", 0.9809, 0.3695, 0.6666], ["O", 0.3471, 0.03, 0.4319], ["Sm", 0.0496, 0.5068, 0.0877], ["O", 0.282, 0.1617, 0.2727], ["O", 0.5425, 0.6205, 0.6745], ["Sm", 0.5794, 0.6706, 0.4664], ["Sm", 0.2581, 0.2855, 0.8365], ["O", 0.828, 0.0893, 0.5658], ["O", 0.4861, 0.5826, 0.0762], ["Sm", 0.7456, 0.6288, 0.7618], ["O", 0.8439, 0.1761, 0.8159], ["O", 0.9544, 0.6051, 0.7349], ["O", 0.2661, 0.1653, 0.686], ["O", 0.3829, 0.4374, 0.8945], ["O", 0.6794, 0.5442, 0.3533], ["O", 0.414, 0.2548, 0.4576], ["O", 0.6834, 0.542, 0.9504], ["Al", 0.3511, 0.2601, 0.1713], ["Al", 0.005, 0.4698, 0.785], ["O", 0.0585, 0.0479, 0.4654], ["O", 0.0442, 0.2861, 0.1271], ["Sm", 0.7327, 0.1201, 0.9659], ["O", 0.3158, 0.8374, 0.3406], ["Al", 0.4699, 0.7092, 0.9894], ["O", 0.4077, 0.5511, 0.4854], ["Al", 0.2954, 0.9894, 0.2785], ["Al", 0.6608, 0.8725, 0.8773], ["Sm", 0.418, 0.7729, 0.7249], ["Al", 0.6388, 0.1956, 0.2717], ["O", 0.9218, 0.7118, 0.3733], ["O", 0.1431, 0.3481, 0.472], ["O", 0.9537, 0.8544, 0.5509], ["O", 0.2572, 0.8547, 0.6001], ["Al", 0.9711, 0.0987, 0.8414], ["O", 0.4348, 0.0093, 0.2161], ["O", 0.7423, 0.4169, 0.7826], ["Sm", 0.092, 0.7208, 0.6523], ["Sm", 0.255, 0.4873, 0.3708], ["O", 0.3473, 0.6907, 0.8958]]}, "run_times": ["r²SCAN and HSE06 on the channel's crystal in our DFT code (8 atoms): 52 s on 16 vCPUs (AMD EPYC).", "melt, quench and vibrations of the glass with PET-MAD, 6 runs (105 atoms): 2,243 to 2,611 s each on 4 vCPUs (AMD EPYC).", "r²SCAN relaxation of the glass in our DFT code, 6 runs (105 atoms): 200 to 678 s each on 16 vCPUs (AMD EPYC, Intel Xeon).", "levels of the glass in our DFT code, once with HSE06 and twice with dielectric-dependent PBE0, 6 runs (105 atoms): 163 to 250 s each on 16 vCPUs (AMD EPYC).", "melt and quench of the insulator on the channel with PET-MAD, 10 runs (260 atoms): 699 to 1,397 s each on 16 vCPUs (AMD EPYC, Intel Xeon).", "r²SCAN relaxation of the stack in our DFT code, 10 runs (260 atoms): 432 to 1,750 s each on 16 vCPUs (AMD EPYC, Intel Xeon)."]}